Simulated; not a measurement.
{"formula": "Pb2MnCl6", "space_group": "P4_2/mnm", "property": "magnetic ground state among collinear orders", "method": {"name": "r²SCAN+U+rVV10 (U = 1.7 eV on Mn)", "program": "dft", "known_error": "On oxides and halides with a U in our tests, it told rightly whether a magnet has a net moment or is an antiferromagnet in 158 of 184, missed measured ordered moments by 0.3 μB on average, and gave an order to 10 of 11 that really have none. Its competing phases and elements may have used any of our builds. Put on one zero, their energies agreed within 0.13 meV per atom in nine of ten, but about one magnetic run in fifty ended in another state."}, "notes": ["The moments are spins alone, and a site's is that within a sphere whose radius is about 0.4 of its atom's shortest bond.", "The values with spin–orbit coupling rest on a further run, with no atom moved and the spins started along c. All the others leave it out.", "In our tests on five chlorides and bromides, the gap in r²SCAN with a U was up to 1.5 eV too narrow.", "With spin–orbit coupling a gap in r²SCAN+U+rVV10 is usually too narrow, so it needn't be nearer the real one than the gap without."], "caution": "Some of these results are doubtful; see the notes after them.", "values": {"magnetic_order": "antiferromagnetic", "kind_of_order_is_decided_in_this_method": true, "net_moment_μB_per_formula_unit": 0.0, "site_moments_μB": {"Mn": [4.5, -4.5]}, "with_spin_orbit": {"sizes_of_spin_moments_μB": {"Mn": 4.49}}, "without_it_on_the_same_k_points": {"sizes_of_spin_moments_μB": {"Mn": 4.5}}, "list_of_orders": [{"order": "the ground state's order (spins opposed in half of the Mn–Mn pairs at 6.47 Å and half at 7.76 Å)", "energy_meV_per_magnetic_atom": -1.7}, {"order": "spins opposed in none of the Mn–Mn pairs at 6.47 Å and all at 7.76 Å", "energy_meV_per_magnetic_atom": -1.2}, {"order": "spins opposed in all of the Mn–Mn pairs at 6.47 Å and half at 7.76 Å", "energy_meV_per_magnetic_atom": -1.1}, {"order": "spins opposed in none of the Mn–Mn pairs at 6.47 Å and half at 7.76 Å", "energy_meV_per_magnetic_atom": -0.5}, {"order": "parallel spins", "energy_meV_per_magnetic_atom": 0}]}, "structure": {"cell": {"a": 6.467, "c": 12.533}, "sites": [["Pb", "4e", 0, 0, 0.3342], ["Mn", "2a", 0, 0, 0], ["Cl", "4f", 0.2799, 0.2799, 0], ["Cl", "8j", 0.3125, 0.3125, 0.3506]], "relaxed_in": "r²SCAN+U+rVV10 (U = 1.7 eV on Mn)", "starting_structure": "a calculated one from the Alexandria database"}, "ground_state": {"method": "r²SCAN+U+rVV10", "program": "dft", "energy_above_hull_meV_per_atom": 70}, "notes_on_the_results": {"notes": ["By their coarse meshes of k-points, the list's energies can be several meV off.", "Spins are opposed in half of the Mn–Mn pairs at 6.47 Å and in half at 7.76 Å. The spins form (100) layers 3.2 Å apart, two up and two down. With its spins parallel, the net moment is 5.00 μB per formula unit, which counts the spin outside the spheres too.", "This is the lowest state found from five collinear starts. The list's distances and energies, per Mn, are from rougher runs with fewer k-points, on the structure relaxed from parallel spins. With the full k-points, and relaxed only where that promised a gain, this state lies 1.6 meV per Mn below parallel spins. Relaxing this order promised next to no gain, so its structure is the one to which the parallel start relaxed.", "The ground state's band edges weren't searched for again with spin–orbit coupling, so its gap with that may be too wide."]}}